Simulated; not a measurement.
{"material": "amorphous In₁₉Sb₁₉Ge₁₃Se₄₉", "family": "selector and phase-change alloys", "design": {"base": "Se", "second": "Sb", "second_percent": 19, "third": "In", "third_percent": 19, "fourth": "Ge", "fourth_percent": 13}, "nominal_atomic_percent": {"Ge": 13.0, "In": 19.0, "Sb": 19.0, "Se": 49.0}, "method": "A learned potential (a NEP) cooled 6 melts of about 100 atoms (starting temperature 1200 K) at 0.7 to 2.1 K/ps, under 0.3 GPa, and another, PET-MAD, annealed them. r²SCAN+rVV10 then relaxed each glass's atoms and volume at 0 K. The melts were cooled under a load, which was chosen to bring six trial glasses near their measured densities. So fast a quench leaves more disorder than a real glass has, and the composition may really crystallise or unmix. VASP then calculated the cells in r²SCAN+rVV10 at one k-point, without spin. A cell counts as relaxed if no force is over 0.15 eV/Å. A learned potential proposes how the ions follow a strain or a field, and directions in which it slides are pinned. That can leave one cell's modulus a fifth too high. The moduli are Voigt's averages, an upper bound. Neighbours are counted within 0.4 Å of the sum of their covalent radii but not across four-membered rings, and their means are over the atoms. The mean bond length averages each kind of bond's median. The formation energy is from the elements' crystals and molecules, whose runs had their own cutoff and k-meshes, with no correction. The electrons' responses are plain r²SCAN's. The spectrum is of independent electrons on a finer mesh, with the empty bands raised by HSE06's shift. Tauc's line is fitted where α is 100,000 to 400,000 per cm. The index is at 1550 nm, from that spectrum alone. The index leaves out the defects' absorption, below the Tauc gap or under 0.25 eV in r²SCAN. From that cut up to the foot of the range of Tauc's fit, or to 0.2 eV above the cut if that is higher, ε₂ is capped by a curve of Tauc's form, (1 − cut/E)², which is scaled to meet the spectrum there, so that ε₂ falls to zero with no step. That shape is a choice. The index's standard error holds the cut and the cap still. A nearly gapless cell's index can be a fifth from the others'.", "check_against_measurements": {"summary": "Against measurements on chalcogenide films and glasses, this method's mean error, and its root-mean-square error in a change, were: density 3% low and 4% (32 cases, and 1 with no value); Young's modulus 14% low and 20% (32 cases); index 7% high and 11% (18 cases); dielectric constant κ 4% high and 24% (8 cases, and 2 with no value); Tauc gap 22% low and 29% (27 cases). Over amorphous materials of all sorts, they were 1% high and 2% for 50 bond lengths, and 1% high and 13% for 53 coordination numbers. Between like materials the Tauc gap did no better than predicting no change. There were too few cases to judge dielectric constant κ. No formation energy or thermal conductivity was compared. The check didn't have the cap on the spectrum, so the errors with that are untested.", "properties": {"density": {"bar": "met", "least_change_taken_as_resolved": "10%"}, "Young's modulus": {"bar": "missed, with an error in a change of 20%, against a bar of 13% and 44% for predicting no change", "least_change_taken_as_resolved": "22%"}, "refractive index": {"bar": "missed, with an error in a change of 11%, against a bar of 3.5% and 22% for predicting no change", "least_change_taken_as_resolved": "13%"}, "mean bond length": {"bar": "missed, with an error in a change of 2.7% among films, against a bar of 2% and 22% for predicting no change", "least_change_taken_as_resolved": "4%"}, "mean coordination number": {"bar": "missed, with an error in a change of 13% (15% among films), against a bar of 10% and 69% for predicting no change", "least_change_taken_as_resolved": "17%"}}, "failed": {"Tauc gap, between like materials": "an error in a change of 29%, against a bar of 9% and 24% for predicting no change"}}, "density_g_per_cm3": {"mean": 5.376, "standard_error": 0.02, "cells": 6}, "youngs_modulus_gpa": null, "refractive_index": {"mean": 3.676, "standard_error": 0.029, "cells": 4}, "tauc_gap_ev": {"mean": 0.752, "standard_error": 0.012, "cells": 4}, "mean_coordination": {"mean": 3.207, "standard_error": 0.046, "cells": 6}, "mean_bond_length_angstrom": {"mean": 2.672, "standard_error": 0.005, "cells": 6}, "formation_energy_ev_per_atom": {"mean": -0.282, "standard_error": 0.005, "cells": 6}, "reuss_lower_bound_on_youngs_modulus_gpa": null, "neighbours": {"Ge": {"Ge": {"number": 0.231, "median_distance_angstrom": 2.546}, "In": {"number": 0.179, "median_distance_angstrom": 2.698}, "Sb": {"number": 0.551, "median_distance_angstrom": 2.734}, "Se": {"number": 2.628, "median_distance_angstrom": 2.466}}, "In": {"Ge": {"number": 0.123, "median_distance_angstrom": 2.698}, "In": {"number": 0.035, "median_distance_angstrom": 2.85}, "Sb": {"number": 0.281, "median_distance_angstrom": 2.928}, "Se": {"number": 3.763, "median_distance_angstrom": 2.712}}, "Sb": {"Ge": {"number": 0.377, "median_distance_angstrom": 2.734}, "In": {"number": 0.281, "median_distance_angstrom": 2.928}, "Sb": {"number": 1.316, "median_distance_angstrom": 2.915}, "Se": {"number": 1.342, "median_distance_angstrom": 2.648}}, "Se": {"Ge": {"number": 0.697, "median_distance_angstrom": 2.466}, "In": {"number": 1.459, "median_distance_angstrom": 2.712}, "Sb": {"number": 0.52, "median_distance_angstrom": 2.648}}}, "spectrum": {"note": "Near and below the gap it includes the defect states that so fast a quench leaves. There one cell's transition can dominate, and so coarse a mesh can exaggerate it.", "photon_energy_ev": [0.3, 0.8, 1.3, 1.8, 2.3, 2.8, 3.3, 3.8], "epsilon_2": [0.0, 3.257, 4.735, 6.943, 9.361, 11.123, 11.915, 12.296]}, "each_cells_hse06_gap_between_levels_at_gamma_ev": [0.775, 0.964, 0.879, 0.748], "hse06_shift_of_the_spectrum_ev": 0.313, "each_cells_refractive_index": [3.619, 3.642, 3.695, 3.747], "notes_on_the_results": {"why_null": "Values of youngs_modulus_gpa and reuss_lower_bound_on_youngs_modulus_gpa that aren't known to be sound are left out.", "remarks": ["3 of the 6 melts showed Bragg peaks at first, and ended amorphous only when cooled again, faster.", "Cell 1 gave no response to a field. Its ε∞ was very uneven or far too large, as a level in the gap can make it, and is left out.", "Cell 2 gave no response to a field. The electrons didn't reach self-consistency.", "Cell 4 gave no response to a field. Its ε∞ was very uneven or far too large, as a level in the gap can make it, and is left out.", "HSE06's highest filled and lowest empty levels at Γ may be a defect's.", "HSE06's shift is how much further apart it puts the six levels on each side of the gap, on average, than r²SCAN does.", "Tauc's line is fitted to the cells' mean r²SCAN spectrum of independent electrons, raised by HSE06's shift, where α is 100,000 to 400,000 cm⁻¹.", "The cells that have a spectrum have a mean density of 5.371 g/cm³.", "These cells' mean spectrum absorbs at the index's wavelength (α is about 30,000 cm⁻¹, before any cap), so that figure is the real part.", "The index depends on the place and the shape of its cut. With a linear ramp from 0.2 eV below the cut to 0.2 eV above it, in place of the cap, it would be 3.817."]}, "run_times": ["melt and quench on a learned NEP in LAMMPS, and an anneal on PET-MAD-S 1.6, 6 runs (100 atoms): 884 to 1,449 s each on 4 vCPUs (AMD EPYC, Intel Xeon).", "r²SCAN+rVV10 relaxation in VASP, 6 runs (100 atoms): 611 to 1,559 s each on 16 vCPUs (AMD EPYC, Intel Xeon).", "r²SCAN response to a field in VASP, 3 runs (100 atoms): 3,006 to 5,455 s each on 16 vCPUs (AMD EPYC).", "r²SCAN+rVV10 force constants in VASP, 3 runs (100 atoms): 489 to 929 s each on 16 vCPUs (AMD EPYC, Intel Xeon).", "r²SCAN+rVV10 elastic constants in VASP, 6 runs (100 atoms): 692 to 1,238 s each on 16 vCPUs (AMD EPYC, Intel Xeon).", "HSE06 levels in VASP, 4 runs (100 atoms): 244 to 327 s each on 16 vCPUs (AMD EPYC, Intel Xeon).", "r²SCAN optical spectrum in VASP, 4 runs (100 atoms): 475 to 690 s each on 16 vCPUs (AMD EPYC, Intel Xeon).", "r²SCAN response to a field in VASP, with no result: 7,743 s on 16 vCPUs (AMD EPYC)."]}